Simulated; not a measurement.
{"formula": "YCdIO6", "space_group": "P-31c", "property": "band gap", "method": {"name": "HSE06, without phonons or spin–orbit coupling, but for the values that name the coupling", "program": "dft", "known_error": "In our tests on 31 oxides and halides of Zn, Cd, Ga, In, Ge, Sn or Sb, HSE06's gap was nearly always narrower than the measured one, by 0.55 eV on average."}, "notes": ["The change that spin–orbit coupling makes to the gap is from HSE06 made self-consistent with it."], "values": {"band_gap_eV": 3.41, "gap_type": "indirect", "valence_top_at": "M", "conduction_bottom_at": "Γ", "least_direct_gap_eV": 3.56, "least_direct_gap_at": "Γ", "band_gap_with_spin_orbit_eV": 3.41, "least_direct_gap_with_spin_orbit_eV": 3.56}, "structure": {"cell": {"a": 5.559, "c": 9.057}, "sites": [["Y", "2c", "1/3", "2/3", 0.25], ["Cd", "2b", 0, 0, 0], ["I", "2d", "2/3", "1/3", 0.25], ["O", "12i", 0.0508, 0.3866, 0.6337]], "relaxed_in": "r²SCAN", "starting_structure": "a calculated one from the Alexandria database"}, "ground_state": {"method": "r²SCAN", "program": "dft", "energy_above_hull_meV_per_atom": 55, "band_gap_eV": 2.29, "band_gap_with_spin_orbit_eV": 2.29, "magnetic_order": "none"}, "run_times": {"this_property": ["HSE06 single point with band energies, 2 runs (18 atoms): 17 s (18 k-points, bands at 1 k-point) and 36 s (48 k-points, bands at 2 k-points) on 16 vCPUs (Intel Xeon).", "HSE06+SOC single point with band energies (18 atoms, 18 k-points, bands at 1 k-point): 2.0 min on 16 vCPUs (Intel Xeon).", "Together these used 46 vCPU-minutes."]}}